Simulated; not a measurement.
{"formula": "CsCuCl2F", "space_group": "I4/mmm", "property": "electric field gradients and quadrupole couplings", "method": {"name": "r²SCAN+U+rVV10 (U = 3 eV on Cu)", "program": "dft", "known_error": "In our tests on 74 crystals, none a known magnet or with a U, 83 quadrupole couplings lay typically 10% from the measured ones, but small ones can be far off, and in four salts with nearly degenerate d orbitals Fe's Mössbauer splittings were mostly 1.6 to 3 times too large."}, "notes": ["The gradients are for atoms at rest. Vzz is the tensor's principal value of largest size. A coupling is the size of eQVzz/h, for the isotope's tabulated quadrupole moment Q (Stone, IAEA, INDC(NDS)-0833, 2021). A site's number counts its element's sites in the structure's order.", "The gradients are those of the magnetic state, whose order, uneven filling of the orbitals or slight distortion can give a site a gradient or an asymmetry that the structure's symmetry forbids. Where it makes a site's atoms differ, the largest is given. An NQR line leaves out the hyperfine field of that order, which would split it.", "The remaining notes are on the crystal's structure and ground state.", "In our tests on five chlorides and bromides, the gap in r²SCAN with a U was up to 1.5 eV too narrow. We have tested no fluoride, whose gap may be several eV too narrow.", "r²SCAN+U+rVV10 can choose the wrong magnetic order, or give one to a crystal that really has none."], "caution": "The crystal's structure or ground state is in some doubt; see the notes after the results.", "values": {"sites": {"Cs": {"Vzz_1e21_V_per_m2": -3.71, "asymmetry": 0.0, "isotope": "133Cs", "quadrupole_coupling_size_MHz": 0.308, "highest_NQR_line_MHz": 0.066}, "Cu1": {"Vzz_1e21_V_per_m2": -9.68, "asymmetry": 0.0, "Vzz_axis": "along c", "isotope": "63Cu", "quadrupole_coupling_size_MHz": 51.5, "highest_NQR_line_MHz": 25.7}, "Cu2": {"Vzz_1e21_V_per_m2": 13.3, "asymmetry": 0.0, "Vzz_axis": "along c (towards a neighbouring F)", "isotope": "63Cu", "quadrupole_coupling_size_MHz": 70.7, "highest_NQR_line_MHz": 35.4}, "Cl": {"Vzz_1e21_V_per_m2": 17.8, "asymmetry": 0.17, "isotope": "35Cl", "quadrupole_coupling_size_MHz": 35.2, "highest_NQR_line_MHz": 17.7}, "F": {"Vzz_1e21_V_per_m2": 13.0, "asymmetry": 0.0}}}, "structure": {"cell": {"a": 6.854, "c": 9.889}, "sites": [["Cs", "4d", 0, 0.5, 0.25], ["Cu", "2a", 0, 0, 0], ["Cu", "2b", 0, 0, 0.5], ["Cl", "8h", 0.2342, 0.2342, 0], ["F", "4e", 0, 0, 0.316]], "relaxed_in": "r²SCAN+U+rVV10 (U = 3 eV on Cu)", "starting_structure": "a calculated one, made by putting other elements into a structure from the Materials Project or the Crystallography Open Database and relaxing it with the learned potential PET-OMat"}, "ground_state": {"method": "r²SCAN+U+rVV10", "program": "dft", "energy_above_hull_meV_per_atom": 66, "magnetic_order": "antiferromagnetic"}, "notes_on_the_results": {"notes": ["By Löwdin's projections, Cu1's d orbitals hold 9.45 electrons, and dxy + dx²−y² − (dxz + dyz)/2 − dz² is −0.49, with z along the axis of Vzz; Cu2's d orbitals hold 9.23 electrons, and dxy + dx²−y² − (dxz + dyz)/2 − dz² is +0.72, with z along the axis of Vzz. These counts move charge from anions to cations, so they compare only between sites with like neighbours, and to about 0.03 electron. A positive imbalance makes Vzz more positive, but uneven p orbitals, which aren't counted, often outweigh it.", "The remaining notes are on the crystal's structure and ground state.", "The electrons with a U may settle in several states, and this is the lowest that a search found in this cell."]}, "run_times": {"this_property": ["r²SCAN+U+rVV10 single point with electric field gradients (20 atoms, 100 k-points, spin-polarised): 74 s on 16 vCPUs (Intel Xeon).", "r²SCAN+U+rVV10 single point (20 atoms, 100 k-points, spin-polarised): 58 s on 16 vCPUs (Intel Xeon).", "Together these used 35 vCPU-minutes."]}}